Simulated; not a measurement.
{"film": "amorphous InGaZnO₄ of low density (5.24 g/cm³)", "defect": "one added H", "method": "Plane-wave PAW DFT in VASP 6.6.1, with the potentials In_d, Ga_d_GW, Zn, O and H, at 450 eV, in a periodic amorphous cell of about 72 metal atoms, made self-consistent at the one k-point (¼, ¼, ¼). Each run begins with a rough one in PBEsol, which in a charged cell gives a BRMIX warning, as it starts from neutral atoms. Every run is a single point at a structure that r²SCAN relaxed in our DFT code, in a cell that a learned potential had quenched. A defect's structure is a minimum from a search about one site. It needn't be the lowest there, nor its charge the stable one. The cell has one defect for about 100 O, and a uniform background cancels any charge. Its O are matched to the perfect film's by the least movement, which also names any vacant site, and a distance from the defect is from the nearest of that site and its H. The O K edge is the absorption of X-rays by one O's 1s electron, in the dipole approximation, as the mean of three polarisations. The cell is made self-consistent, without spin, with a whole 1s electron or half of one taken from that O and from the cell, in the meta-GGA r²SCAN or LAK. With that density held, the empty levels are found at four special k-points. A line's energy is its level, plus the cost in total energy of the whole hole in the same functional, plus one constant for each method, which puts crystalline ZnO's highest peak at 537.6 eV, the median of seven published spectra, which span 1.1 eV. Lines are Gaussians, 1 eV wide at half height, and there are no vibrations or excitations of a second electron. Everything is for 528 to 548 eV. The edge is where the cross-section first reaches 0.25 Mb, the mean energy is weighted by it, and a peak is a maximum that stands out by 3% of the highest. An initial-state shift is the depth of r²SCAN's 1s level with no hole, less the mean in the perfect cell. For that, the levels of the half of the atoms that lie furthest from the defect are aligned with the perfect cell's. The O is the hydroxyl's, or at a vacancy the one within 4 Å whose level the vacancy changes most, up or down. It's compared with the O at the same site of the perfect film. A film's spectrum would be the mean over all its O. The initial-state shifts aren't corrected for the charged defect's periodic images or background. In, Ga and Zn count as bonded to O within 2.65, 2.35 and 2.5 Å, and to H within 2.45, 2.2 and 2.25, and H to O within 1.3.", "film's_making": "The film is modelled by 8 cubic, periodic and stoichiometric cells of 168 atoms, with no surface and no hydrogen of their own. A learned potential cooled each from a melt, at 10 K/ps from 1,900 to 700 K, in a swollen box that it then released, which left it less dense, with wider voids. r²SCAN relaxed the cells to zero pressure, though a cube keeps a shear stress of about 1 GPa, and aged them: it put a vacancy (neutral, and +2) or a proton at each O, or a hydride beside each metal atom, relaxed, undid that and relaxed again, and kept any form that was over 0.04 eV lower with no O–O or metal–metal bond. A wider search can still find lower ones. A sputtered or ALD film isn't made so, and its structure may differ.", "known_errors": "At three sites in r²SCAN with a whole hole, a 3×3×3 mesh in place of the four k-points changed the cross-section by 1% on average, and moved the edge and peaks by at most 0.1 eV, though a faint peak can come or go. No larger cell was tried, and no second code has repeated a spectrum.", "lab_check": "Six measured peaks of crystalline β-Ga₂O₃, In₂O₃ and Mg(OH)₂ were compared with our nearest ones. On the scale that we had fixed beforehand, from the highest peaks of ZnO and MgO, r²SCAN's with a whole hole were 1.0 eV off on average, or 30% of the peaks' spacing, which misses our bar of 15%. That matched different peaks of MgO, so after seeing the spectra we set the scale here on ZnO alone. On it the miss is 0.5 eV (15%) with a whole hole in either functional, which is no fresh test. Half a hole does as well on the oxides, but gives no separate first peak in the hydroxide. The heights weren't checked, and we found no measured spectrum of a film like these or of a defect.", "series": "O K edges: added H atoms in amorphous InGaZnO₄ of low density (5.24 g/cm³)", "cell": {"name": "cell 3, site 144", "atoms_with_no_defect": "In24 Ga24 Zn24 O96", "side_Å": 13.47, "film's_density_g/cm³": 5.24}, "charge": "+1", "hydrogen_is": "a hydroxyl", "atoms_within_4_Å_of_the_defect_or_described_below,_by_their_numbers_in_this_cell,_xyz_in_Å": "H 168: 0.00 0.00 0.00; O 85: -0.35 -0.87 0.36; O 74: 0.51 1.44 -0.68; Ga 26: -0.60 -2.23 -0.91; Zn 54: -0.21 -1.11 2.27; Zn 51: -0.88 1.83 -2.05; In 15: -0.10 3.02 0.64; O 125: 0.68 -2.25 -2.16; O 159: -0.46 0.25 -3.27; O 82: -2.06 2.32 1.22; O 131: 0.19 2.09 2.63; In 17: 1.49 -0.61 -2.97; O 145: -2.16 -1.99 -1.95; O 144: 1.52 -0.92 3.11; In 4: 2.27 2.40 -1.46; O 119: -1.42 -0.03 3.36; O 117: -2.81 1.68 -1.64; O 88: -0.51 -3.68 0.14; Ga 37: -1.86 1.72 2.98; Zn 59: 2.08 1.23 3.07; O 80: 3.73 1.34 -0.48", "O": "atom 85", "is": "a hydroxyl's O", "neighbours_(and_how_many_O_each_metal_has)": "Ga at 1.88 Å (4 O), Zn at 1.93 Å (4 O); H at 1.005 Å", "from_the_defect_Å": 1.0, "in_the_perfect_film": "Ga at 1.85 Å (4 O), Zn at 1.87 Å (3 O), Zn at 1.99 Å (4 O)", "moved_from_there_Å": 0.59, "initial-state_shift_in_r²SCAN_eV": 0.61, "of_which_the_change_from_the_perfect_film_eV": 0.72, "absorption_in_the_perfect_film": {"cross-section_in_Mb_at_every_0.5_eV_from_528_eV": {"r²SCAN, whole hole": "0.00 0.00 0.00 0.00 0.00 0.03 0.08 0.13 0.24 0.43 0.62 0.72 0.87 1.07 1.30 1.28 0.99 0.75 0.58 0.47 0.46 0.52 0.59 0.57 0.51 0.48 0.47 0.49 0.47 0.41 0.35 0.35 0.38 0.38 0.38 0.42 0.43 0.43 0.43 0.41 0.40", "r²SCAN, half a hole": "0.00 0.00 0.00 0.00 0.02 0.05 0.08 0.12 0.22 0.41 0.54 0.55 0.63 0.92 1.26 1.40 1.32 1.09 0.81 0.63 0.62 0.72 0.78 0.70 0.62 0.61 0.63 0.63 0.58 0.49 0.45 0.45 0.44 0.42 0.45 0.48 0.48 0.48 0.48 0.48 0.46", "LAK, whole hole": "0.00 0.00 0.00 0.00 0.01 0.05 0.11 0.16 0.29 0.47 0.63 0.76 0.90 1.05 1.25 1.19 0.91 0.70 0.56 0.45 0.43 0.49 0.56 0.56 0.51 0.48 0.47 0.47 0.43 0.37 0.33 0.35 0.38 0.38 0.39 0.42 0.43 0.41 0.40 0.40 0.39"}, "peaks_in_eV_(and_Mb)": {"r²SCAN, whole hole": "535.2 (1.34), 539.1 (0.60)", "r²SCAN, half a hole": "535.5 (1.40), 538.9 (0.78)", "LAK, whole hole": "535.1 (1.27), 539.2 (0.58), 545.7 (0.43)"}, "edge_eV": {"r²SCAN, whole hole": 532.04, "r²SCAN, half a hole": 532.11, "LAK, whole hole": 531.89}, "mean_energy_eV": {"r²SCAN, whole hole": 538.65, "r²SCAN, half a hole": 538.98, "LAK, whole hole": 538.56}}, "absorption_with_the_defect": {"cross-section_in_Mb_at_every_0.5_eV_from_528_eV": {"r²SCAN, whole hole": "0.00 0.00 0.00 0.00 0.00 0.00 0.00 0.00 0.01 0.04 0.10 0.19 0.27 0.40 0.55 0.80 1.02 1.18 1.09 0.93 0.96 1.03 1.09 1.21 1.24 1.06 0.81 0.60 0.50 0.46 0.42 0.37 0.32 0.30 0.32 0.32 0.30 0.31 0.34 0.36 0.39", "r²SCAN, half a hole": "0.00 0.00 0.00 0.00 0.00 0.00 0.00 0.01 0.03 0.07 0.11 0.15 0.22 0.29 0.37 0.51 0.72 0.99 1.02 0.98 0.98 0.89 0.73 0.68 0.88 1.30 1.56 1.36 1.12 0.92 0.71 0.53 0.46 0.45 0.45 0.41 0.38 0.39 0.40 0.42 0.45", "LAK, whole hole": "0.00 0.00 0.00 0.00 0.00 0.00 0.00 0.00 0.02 0.05 0.11 0.19 0.29 0.43 0.62 0.83 1.01 1.17 1.12 0.94 0.92 0.96 1.03 1.16 1.18 0.99 0.79 0.60 0.50 0.45 0.40 0.34 0.30 0.30 0.32 0.32 0.31 0.32 0.34 0.36 0.39"}, "peaks_in_eV_(and_Mb)": {"r²SCAN, whole hole": "536.6 (1.18), 539.8 (1.26)", "r²SCAN, half a hole": "536.8 (1.04), 541.0 (1.56)", "LAK, whole hole": "536.6 (1.19), 539.8 (1.20)"}, "edge_eV": {"r²SCAN, whole hole": 533.88, "r²SCAN, half a hole": 534.16, "LAK, whole hole": 533.82}, "mean_energy_eV": {"r²SCAN, whole hole": 539.58, "r²SCAN, half a hole": 540.39, "LAK, whole hole": 539.53}}, "change_from_the_perfect_film_eV": {"edge": {"r²SCAN, whole hole": 1.84, "r²SCAN, half a hole": 2.05, "LAK, whole hole": 1.94}, "mean energy": {"r²SCAN, whole hole": 0.94, "r²SCAN, half a hole": 1.41, "LAK, whole hole": 0.97}}, "run_times": ["r²SCAN ground state, with core levels and field gradients, in VASP, 2 runs (168 to 169 atoms): 839 to 925 s each on 16 vCPUs (AMD EPYC, Intel Xeon).", "r²SCAN single point with a core hole, and its absorption at that density, in VASP, 2 runs (168 to 169 atoms): 1,662 to 2,386 s each on 16 vCPUs (Intel Xeon).", "r²SCAN single point with half a core hole, and its absorption at that density, in VASP, 2 runs (168 to 169 atoms): 2,610 to 2,922 s each on 16 vCPUs (AMD EPYC).", "LAK single point with a core hole, and its absorption at that density, in VASP, 2 runs (168 to 169 atoms): 2,723 to 3,389 s each on 16 vCPUs (AMD EPYC).", "LAK ground state, with core levels and field gradients, in VASP, 2 runs (168 to 169 atoms): 737 to 799 s each on 16 vCPUs (AMD EPYC, Intel Xeon)."]}